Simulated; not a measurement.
{"formula": "Cs2CdSnO4", "space_group": "I-4", "property": "spin–orbit splittings at the band edges", "method": {"name": "r²SCAN with spin–orbit coupling", "program": "dft", "known_error": "In our tests on 11 semiconductors with no atom heavier than tellurium, r²SCAN's split-off energies were typically 5% under the measured ones (in Carrier and Wei, arXiv:cond-mat/0403409), while its gaps are usually too narrow, and its spin splittings have had only one test against measurement (Sakano et al., arXiv:1205.3005)."}, "notes": ["The bands, and so the gap, were made self-consistent with spin–orbit coupling, with no atom moved.", "The remaining notes are on the crystal's structure and ground state.", "The gap of an oxide of Zn, Cd, In or tetravalent Sn in r²SCAN is often half the real one."], "values": {"r²SCAN_gap_without_the_coupling_eV": 2.46, "r²SCAN_gap_with_the_coupling_eV": 2.46, "valence_top_at": "Γ", "conduction_bottom_at": "Γ", "valence_spin_splitting_meV": 0, "valence_spin_splitting_coefficient_α_eV_Å": "under 0.05", "conduction_spin_splitting_meV": 0, "conduction_spin_splitting_coefficient_α_eV_Å": "under 0.05"}, "structure": {"cell": {"a": 6.394, "c": 8.29}, "sites": [["Cs", "2a", 0, 0, 0], ["Cs", "2c", 0, 0.5, 0.25], ["Cd", "2b", 0, 0, 0.5], ["Sn", "2d", 0, 0.5, 0.75], ["O", "8g", 0.1275, 0.2726, 0.6245]], "relaxed_in": "r²SCAN", "starting_structure": "a calculated one, made by putting other elements into a structure from the Materials Project or the Crystallography Open Database and relaxing it with the learned potential PET-OMat"}, "ground_state": {"method": "r²SCAN", "program": "dft", "energy_above_hull_meV_per_atom": 49, "magnetic_order": "none"}, "notes_on_the_results": {"notes": ["Without the coupling, neither edge is a threefold level that lies clear of the other bands, so no split-off energy is given.", "Spins at the valence edge: the band's two branches lie within 1 meV of each other. Near Γ they have no splitting that is linear in k, or one with a coefficient under 0.05 eV Å. The fit gives about 0.006, which is too small to be resolved here.", "Spins at the conduction edge: the band's two branches lie within 1 meV of each other. Near Γ they have no splitting that is linear in k, or one with a coefficient under 0.05 eV Å."]}, "run_times": {"this_property": ["r²SCAN+SOC single point with band energies (8 atoms, 4×4×4 k-mesh, with a search for the band edges over many further k-points): 25 s on 16 vCPUs (Intel Xeon)."]}}